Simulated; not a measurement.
{"formula": "Zn2Sc2O5", "space_group": "R3m", "property": "infrared spectrum", "method": {"name": "r²SCAN, from the harmonic vibrations at Γ and the Born charges", "program": "dft", "known_error": "In our tests of r²SCAN on 200 measured infrared and Raman lines of 41 crystals, half of the frequencies were within 1.6% and nine in ten within 7%, soft ones worst, but no intensity was compared with a measurement."}, "notes": ["By symmetry, the optical modes are 8A1 + 8E, seen in both Raman and infrared spectra.", "Only a few kinds of bond are examined in naming a mode's motion, so it may also stretch others.", "The lines are at their harmonic, transverse frequencies. Stability away from Γ wasn't calculated. Intensities are areas, averaged over directions and for a mole of the formula as it's written. A relative one has the largest as 100. Brackets give the direction of the field that is absorbed. Only the main shares of the kinetic energy are given.", "The remaining notes are on the crystal's structure and ground state.", "The gap in r²SCAN is typically 20 to 30% too narrow, by our tests."], "structure": {"cell": {"a": 3.341, "c": 34.065}, "sites": [["Zn", "3a", 0, 0, 0], ["Zn", "3a", 0, 0, 0.1607], ["Sc", "3a", 0, 0, 0.4138], ["Sc", "3a", 0, 0, 0.5801], ["O", "3a", 0, 0, 0.0808], ["O", "3a", 0, 0, 0.2181], ["O", "3a", 0, 0, 0.3516], ["O", "3a", 0, 0, 0.4765], ["O", "3a", 0, 0, 0.9427]], "relaxed_in": "r²SCAN", "starting_structure": "a calculated one from the Alexandria database"}, "values": {"infrared_active_lines": 16, "strongest_line_cm-1": 260, "its_intensity_km_per_mol": 2704, "total_intensity_km_per_mol": 7396, "highest_polar_longitudinal_frequency_cm-1": 779, "lines": [{"frequency_cm-1": 77, "symmetry": "E (⊥ c)", "relative_intensity": 0, "raman_active": true, "kinetic_energy": "Sc 59%, O 27%"}, {"frequency_cm-1": 82, "symmetry": "E (⊥ c)", "relative_intensity": 0, "raman_active": true, "kinetic_energy": "Zn 84%"}, {"frequency_cm-1": 123, "symmetry": "E (⊥ c)", "relative_intensity": 0, "raman_active": true, "kinetic_energy": "Sc 50%, Zn 32%, O 18%"}, {"frequency_cm-1": 171, "symmetry": "A1 (∥ c)", "relative_intensity": 10, "raman_active": true, "kinetic_energy": "O 53%, Sc 34%"}, {"frequency_cm-1": 194, "symmetry": "A1 (∥ c)", "relative_intensity": 0, "raman_active": true, "kinetic_energy": "Zn 90%"}, {"frequency_cm-1": 260, "symmetry": "E (⊥ c)", "relative_intensity": 100, "raman_active": true, "kinetic_energy": "O 66%, Sc 33%", "motion": "stretches Sc–O"}, {"frequency_cm-1": 286, "symmetry": "A1 (∥ c)", "relative_intensity": 11, "raman_active": true, "kinetic_energy": "Sc 46%, O 28%, Zn 26%"}, {"frequency_cm-1": 330, "symmetry": "A1 (∥ c)", "relative_intensity": 29, "raman_active": true, "kinetic_energy": "Sc 66%, O 22%"}, {"frequency_cm-1": 349, "symmetry": "E (⊥ c)", "relative_intensity": 9, "raman_active": true, "kinetic_energy": "O 89%", "motion": "stretches Zn–O"}, {"frequency_cm-1": 359, "symmetry": "E (⊥ c)", "relative_intensity": 26, "raman_active": true, "kinetic_energy": "O 90%", "motion": "stretches Zn–O"}, {"frequency_cm-1": 377, "symmetry": "E (⊥ c)", "relative_intensity": 1, "raman_active": true, "kinetic_energy": "O 95%", "motion": "stretches Zn–O and Sc–O"}, {"frequency_cm-1": 407, "symmetry": "A1 (∥ c)", "relative_intensity": 31, "raman_active": true, "kinetic_energy": "O 92%", "motion": "stretches Sc–O"}, {"frequency_cm-1": 540, "symmetry": "A1 (∥ c)", "relative_intensity": 0, "raman_active": true, "kinetic_energy": "O 96%", "motion": "stretches Sc–O"}, {"frequency_cm-1": 633, "symmetry": "A1 (∥ c)", "relative_intensity": 2, "raman_active": true, "kinetic_energy": "O 78%, Sc 21%", "motion": "stretches Sc–O and Zn–O"}, {"frequency_cm-1": 642, "symmetry": "A1 (∥ c)", "relative_intensity": 0, "raman_active": true, "kinetic_energy": "O 94%", "motion": "stretches Zn–O"}, {"frequency_cm-1": 690, "symmetry": "E (⊥ c)", "relative_intensity": 53, "raman_active": true, "kinetic_energy": "O 76%, Sc 24%", "motion": "stretches Sc–O"}]}, "ground_state": {"method": "r²SCAN", "program": "dft", "energy_above_hull_meV_per_atom": 106, "magnetic_order": "none"}, "notes_on_the_results": {"notes": ["The Born charges, as means over directions and each element's atoms, are 2.16 for Zn, 3.72 for Sc and −2.35 for O. A line's dipole needn't follow from the mean Born charges, since their principal values run from 2.78 to 4.31 for Sc and from −2.88 to −1.63 for O."]}, "run_times": {"this_property": ["r²SCAN DFPT Γ-point phonons, permittivity and Born charges with their ground state (9 atoms, 100 k-points, further k-points of its own for the field's response): 31 s on 4 vCPUs (Intel Xeon 6975P-C)."]}}